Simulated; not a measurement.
{"formula": "Ag2CO3", "space_group": "P2_1/m", "property": "spin–orbit splittings at the band edges", "method": {"name": "r²SCAN with spin–orbit coupling", "program": "dft", "known_error": "In our tests on 11 semiconductors with no atom heavier than tellurium, r²SCAN's split-off energies were typically 5% under the measured ones (in Carrier and Wei, arXiv:cond-mat/0403409), while its gaps are usually too narrow, and its spin splittings have had only one test against measurement (Sakano et al., arXiv:1205.3005)."}, "notes": ["The bands, and so the gap, were made self-consistent with spin–orbit coupling, with no atom moved.", "The crystal has an inversion, which with time reversal keeps every level twofold, so no band's spins are split.", "Coordinates of k are in the reciprocal axes of the conventional cell.", "The remaining notes are on the crystal's structure and ground state.", "r²SCAN puts Cu's and Ag's filled d levels too high, so such a compound's gap is typically 0.8 to 1.5 eV too narrow, and can close."], "values": {"r²SCAN_gap_without_the_coupling_eV": 0.81, "r²SCAN_gap_with_the_coupling_eV": 0.81, "valence_top_at": "zone-boundary point k = (0, 0, 0.5)", "conduction_bottom_at": "Γ", "valence_spin_splitting_meV": 0, "valence_spin_splitting_coefficient_α_eV_Å": 0, "conduction_spin_splitting_meV": 0, "conduction_spin_splitting_coefficient_α_eV_Å": 0}, "measured": ["Measured: band gap 2.36 eV (monoclinic, powder, UV-vis diffuse reflectance).", "Measured: band gap 2.5 eV (monoclinic)."], "structure": {"cell": {"a": 3.181, "b": 9.642, "c": 4.904, "beta": 93.62}, "sites": [["Ag", "4f", 0.236, 0.0716, 0.2007], ["C", "2e", 0.797, 0.25, 0.7148], ["O", "2e", 0.9738, 0.25, 0.9603], ["O", "4f", 0.2906, 0.6348, 0.4068]], "relaxed_in": "r²SCAN", "starting_structure": "a measured one from the Crystallography Open Database"}, "ground_state": {"method": "r²SCAN", "program": "dft", "energy_above_hull_meV_per_atom": 0, "magnetic_order": "none"}, "notes_on_the_results": {"notes": ["Without the coupling, neither edge is a threefold level that lies clear of the other bands, so no split-off energy is given."]}, "run_times": {"this_property": ["r²SCAN+SOC single point with band energies (12 atoms, 96 k-points, with a search for the band edges): 1.8 min on 16 vCPUs (Intel Xeon)."]}}